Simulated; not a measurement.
{"formula": "C24H20CdN10O6", "space_group": "P-1", "property": "electric field gradients and quadrupole couplings", "method": {"name": "r²SCAN+rVV10", "program": "dft", "known_error": "In our tests on 74 crystals, 83 quadrupole couplings of various elements lay typically 10% from the measured ones, and within 25% four times in five, though small ones can be far off."}, "notes": ["The gradients are for atoms at rest. Vzz is the tensor's principal value of largest size. A coupling is the size of eQVzz/h, for the isotope's tabulated quadrupole moment Q (Stone, IAEA, INDC(NDS)-0833, 2021). A site's number counts its element's sites in the structure's order.", "Our tests had no ²H, and no ¹⁴N in a molecule. Where water or a CH₃, NH₃ or NH₄ group turns, a measured coupling is an average, and can be far smaller.", "The remaining notes are on the crystal's structure and ground state.", "In a crystal of molecules, the gap in r²SCAN+rVV10 was typically 35 to 45% narrower than by G₀W₀ in our tests."], "caution": "Some of these results are doubtful; see the notes after them.", "values": {"sites": {"Cd": {"Vzz_1e21_V_per_m2": -6.23, "asymmetry": 0.75}, "C1": {"Vzz_1e21_V_per_m2": -3.12, "asymmetry": 0.17}, "C2": {"Vzz_1e21_V_per_m2": -3.01, "asymmetry": 0.17}, "C3": {"Vzz_1e21_V_per_m2": 2.93, "asymmetry": 0.17}, "C4": {"Vzz_1e21_V_per_m2": 3.17, "asymmetry": 0.22}, "C5": {"Vzz_1e21_V_per_m2": 2.71, "asymmetry": 0.33}, "C6": {"Vzz_1e21_V_per_m2": -3.08, "asymmetry": 0.14}, "C7": {"Vzz_1e21_V_per_m2": -2.6, "asymmetry": 0.18}, "C8": {"Vzz_1e21_V_per_m2": -2.89, "asymmetry": 0.05}, "C9": {"Vzz_1e21_V_per_m2": -2.85, "asymmetry": 0.12}, "C10": {"Vzz_1e21_V_per_m2": 2.49, "asymmetry": 0.34}, "C11": {"Vzz_1e21_V_per_m2": 3.1, "asymmetry": 0.14}, "C12": {"Vzz_1e21_V_per_m2": 2.97, "asymmetry": 0.11}, "O1": {"Vzz_1e21_V_per_m2": -13.5, "asymmetry": 0.69, "isotope": "17O", "quadrupole_coupling_size_MHz": 8.33, "highest_NQR_line_MHz": 2.32}, "O2": {"Vzz_1e21_V_per_m2": 25.8, "asymmetry": 0.4, "isotope": "17O", "quadrupole_coupling_size_MHz": 16.0, "highest_NQR_line_MHz": 4.66}, "O3": {"Vzz_1e21_V_per_m2": 25.4, "asymmetry": 0.4, "isotope": "17O", "quadrupole_coupling_size_MHz": 15.8, "highest_NQR_line_MHz": 4.59}, "N1": {"Vzz_1e21_V_per_m2": 4.06, "asymmetry": 0.13, "Vzz_axis": "towards a neighbouring O", "isotope": "14N", "quadrupole_coupling_size_MHz": 2.0, "highest_NQR_line_MHz": 1.57}, "N2": {"Vzz_1e21_V_per_m2": -4.02, "asymmetry": 0.53, "Vzz_axis": "towards a neighbouring C", "isotope": "14N", "quadrupole_coupling_size_MHz": 1.98, "highest_NQR_line_MHz": 1.75}, "N3": {"Vzz_1e21_V_per_m2": 2.3, "asymmetry": 0.96, "Vzz_axis": "at 83° to its shortest bond (to C)", "isotope": "14N", "quadrupole_coupling_size_MHz": 1.13, "highest_NQR_line_MHz": 1.12}, "N4": {"Vzz_1e21_V_per_m2": 3.67, "asymmetry": 0.03, "Vzz_axis": "towards a neighbouring O", "isotope": "14N", "quadrupole_coupling_size_MHz": 1.81, "highest_NQR_line_MHz": 1.37}, "N5": {"Vzz_1e21_V_per_m2": 8.0, "asymmetry": 0.37, "Vzz_axis": "at 26° to its shortest bond (to C)", "isotope": "14N", "quadrupole_coupling_size_MHz": 3.96, "highest_NQR_line_MHz": 3.33}, "H1": {"Vzz_1e21_V_per_m2": 2.6, "asymmetry": 0.09, "isotope": "2H", "quadrupole_coupling_size_MHz": 0.18, "highest_NQR_line_MHz": 0.139}, "H2": {"Vzz_1e21_V_per_m2": 3.11, "asymmetry": 0.17, "isotope": "2H", "quadrupole_coupling_size_MHz": 0.215, "highest_NQR_line_MHz": 0.17}, "H3": {"Vzz_1e21_V_per_m2": 3.48, "asymmetry": 0.14, "isotope": "2H", "quadrupole_coupling_size_MHz": 0.241, "highest_NQR_line_MHz": 0.189}, "H4": {"Vzz_1e21_V_per_m2": 2.79, "asymmetry": 0.09, "isotope": "2H", "quadrupole_coupling_size_MHz": 0.193, "highest_NQR_line_MHz": 0.149}, "H5": {"Vzz_1e21_V_per_m2": 2.67, "asymmetry": 0.1, "isotope": "2H", "quadrupole_coupling_size_MHz": 0.185, "highest_NQR_line_MHz": 0.143}, "H6": {"Vzz_1e21_V_per_m2": 2.74, "asymmetry": 0.07, "isotope": "2H", "quadrupole_coupling_size_MHz": 0.189, "highest_NQR_line_MHz": 0.145}, "H7": {"Vzz_1e21_V_per_m2": 2.79, "asymmetry": 0.09, "isotope": "2H", "quadrupole_coupling_size_MHz": 0.193, "highest_NQR_line_MHz": 0.149}, "H8": {"Vzz_1e21_V_per_m2": 2.84, "asymmetry": 0.08, "isotope": "2H", "quadrupole_coupling_size_MHz": 0.196, "highest_NQR_line_MHz": 0.151}, "H9": {"Vzz_1e21_V_per_m2": 2.79, "asymmetry": 0.1, "isotope": "2H", "quadrupole_coupling_size_MHz": 0.193, "highest_NQR_line_MHz": 0.149}, "H10": {"Vzz_1e21_V_per_m2": 2.84, "asymmetry": 0.08, "isotope": "2H", "quadrupole_coupling_size_MHz": 0.197, "highest_NQR_line_MHz": 0.151}}}, "structure": {"cell": {"a": 7.708, "b": 8.693, "c": 9.647, "alpha": 70.61, "beta": 80.14, "gamma": 77.19}, "sites": [["Cd", "1a", 0, 0, 0], ["C", "2i", 0.1, 0.6736, 0.4401], ["C", "2i", 0.1221, 0.5883, 0.2296], ["C", "2i", 0.2223, 0.5363, 0.503], ["C", "2i", 0.2456, 0.4513, 0.2886], ["C", "2i", 0.3027, 0.4225, 0.4267], ["C", "2i", 0.2973, 0.9174, 0.5604], ["C", "2i", 0.3362, 0.408, 0.9378], ["C", "2i", 0.399, 0.9164, 0.3164], ["C", "2i", 0.4276, 0.8104, -0.0019], ["C", "2i", 0.442, 0.2809, 0.4848], ["C", "2i", 0.4344, 0.7899, 0.6114], ["C", "2i", 0.4633, 0.2122, 0.6356], ["O", "2i", 0.019, 0.1992, 0.1054], ["O", "2i", 0.0594, 0.1664, 0.756], ["O", "2i", 0.1485, 0.0992, 0.3671], ["N", "2i", 0.0544, 0.7006, 0.3031], ["N", "2i", 0.2447, 0.5258, 0.8696], ["N", "2i", 0.2955, 0.9065, 0.0044], ["N", "2i", 0.2794, 0.9793, 0.4135], ["N", "2i", 0.4221, 0.2787, 0.0273], ["H", "2i", 0.0323, 0.7663, 0.4929], ["H", "2i", 0.079, 0.1556, 0.1969], ["H", "2i", 0.0798, 0.7138, 0.8782], ["H", "2i", 0.0689, 0.6144, 0.1259], ["H", "2i", 0.1973, 0.976, 0.6295], ["H", "2i", 0.2551, 0.5221, 0.612], ["H", "2i", 0.2929, 0.3633, 0.2275], ["H", "2i", 0.3688, 0.2544, 0.7179], ["H", "2i", 0.3752, 0.9749, 0.202], ["H", "2i", 0.4398, 0.7419, 0.7296]], "relaxed_in": "r²SCAN+rVV10", "starting_structure": "a measured one from the Crystallography Open Database"}, "ground_state": {"method": "r²SCAN+rVV10", "program": "dft", "energy_above_hull_meV_per_atom": 342, "magnetic_order": "none"}, "notes_on_the_results": {"notes": ["By Löwdin's projections, N1's p orbital along the axis of Vzz holds 1.02 electrons, and the two across it 1.26 each on average; N2's p orbital along the axis of Vzz holds 1.43 electrons, and the two across it 1.23 each on average; N5's p orbital along the axis of Vzz holds 1.13 electrons, and the two across it 1.49 each on average. These counts move charge from anions to cations, so they compare only between sites with like neighbours, and to about 0.03 electron. In our tests such counts followed large changes of a gradient, but not always those of about 10%.", "Where the asymmetry is near 1, Vzz's sign and axis say little.", "The remaining notes are on the crystal's structure and ground state.", "Its volume ends 6% smaller and its cell's a ends 6% shorter than in the measured structure from which it began. The calculation leaves out thermal and zero-point expansion."]}, "run_times": {"this_property": ["r²SCAN+rVV10 single point with electric field gradients (61 atoms, 80 k-points): 28 s on 16 vCPUs (AMD EPYC).", "r²SCAN+rVV10 single point (61 atoms, 80 k-points): 67 s on 16 vCPUs (Intel Xeon).", "Together these used 25 vCPU-minutes."]}}